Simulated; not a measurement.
{"formula": "Sr(BF4)2", "space_group": "C2/m", "property": "electric field gradients and quadrupole couplings", "method": {"name": "r²SCAN", "program": "dft", "known_error": "In our tests on 74 crystals, 83 quadrupole couplings of various elements lay typically 10% from the measured ones, and within 25% four times in five, though small ones can be far off."}, "notes": ["The gradients are for atoms at rest. Vzz is the tensor's principal value of largest size. A coupling is the size of eQVzz/h, for the isotope's tabulated quadrupole moment Q (Stone, IAEA, INDC(NDS)-0833, 2021). A site's number counts its element's sites in the structure's order.", "The remaining notes are on the crystal's structure and ground state.", "The gap of a halide in r²SCAN is typically 25 to 35% too narrow, by our tests."], "caution": "Some of these results are doubtful; see the notes after them.", "structure": {"cell": {"a": 11.887, "b": 4.893, "c": 4.644, "beta": 111.22}, "sites": [["Sr", "2a", 0, 0, 0], ["B", "4i", 0.3468, 0, 0.3965], ["F", "4i", 0.2219, 0, 0.3138], ["F", "4i", 0.4026, 0, 0.7223], ["F", "8j", 0.1165, 0.2657, 0.7176]], "relaxed_in": "r²SCAN", "starting_structure": "a calculated one from the Alexandria database"}, "values": {"sites": {"Sr": {"Vzz_1e21_V_per_m2": -6.49, "asymmetry": 0.65, "isotope": "87Sr", "quadrupole_coupling_size_MHz": 47.8, "highest_NQR_line_MHz": 7.7}, "B": {"Vzz_1e21_V_per_m2": 0.085, "asymmetry": 0.96, "Vzz_axis": "towards a neighbouring F", "isotope": "11B", "quadrupole_coupling_size_MHz": 0.084, "highest_NQR_line_MHz": 0.048}, "F1": {"Vzz_1e21_V_per_m2": 16.1, "asymmetry": 0.02}, "F2": {"Vzz_1e21_V_per_m2": 14.2, "asymmetry": 0.28}, "F3": {"Vzz_1e21_V_per_m2": 15.4, "asymmetry": 0.08}}}, "ground_state": {"method": "r²SCAN", "program": "dft", "energy_above_hull_meV_per_atom": 11, "magnetic_order": "none"}, "notes_on_the_results": {"notes": ["By Löwdin's projections, B's p orbital along the axis of Vzz holds 0.51 electrons, and the two across it 0.52 each on average. These counts move charge from anions to cations, so they compare only between sites with like neighbours, and to about 0.03 electron. In our tests an imbalance of under 0.2 electron followed the gradient poorly.", "Where the asymmetry is near 1, Vzz's sign and axis say little.", "The remaining notes are on the crystal's structure and ground state.", "The crystal lies 11 meV per atom above another structure of this formula, in space group Pbca."]}, "run_times": {"this_property": ["r²SCAN single point with electric field gradients (11 atoms, 336 k-points): 15 s on 4 vCPUs (AMD EPYC).", "r²SCAN single point (11 atoms, 336 k-points): 20 s on 4 vCPUs (AMD EPYC).", "Together these used 2.3 vCPU-minutes."]}}